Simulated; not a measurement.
{"formula": "Mg2Co3Cu", "space_group": "R-3m", "property": "orbital make-up of the electronic states", "method": {"name": "r²SCAN, with Löwdin's projections of the states", "program": "our DFT code", "known_error": "In our tests on 61 crystals, our DFT code and VASP agreed within 0.05 eV on a centre and 1 point on a share nine times in ten, but another choice of orbitals often changes a share by 10 to 60% of itself, and typically moves a centre by 0.1 eV, or by 0.3 for an early metal's d and 0.7 for a metal's p."}, "notes": ["Our DFT code projects the states on free atoms' orbitals, made orthogonal by Löwdin's method, and our own script averages over energy, so counts and shares are approximate.", "A shell's centre is the mean energy of the middle 80% of its filled states, over all its element's atoms, and its marks are the means around their 10% and 90% points. Its count includes its share of the bonds, so a formally empty shell has one too.", "Energies are from the Fermi level, and states are counted down to −12 eV. A shell may have gaps between its marks, so its centre is a mean and needn't be a level. Weight in a distant band can pull a mark far out, and the centre too.", "Densities of states are of both spins, and are converged to about 5%, except beside narrow peaks and in dips. Those at the Fermi level are averaged over about 0.1 eV, so beside a steep edge they take in its tail.", "The rest of the states lies in shells that aren't named, such as most elements' outer s, or in no orbital, as between the atoms. Most metals' empty p shells aren't projected on, so their neighbours' counts and shares take in part of that weight.", "The remaining notes are on the crystal's structure and ground state.", "r²SCAN puts the magnetic metals Cr, Fe and Co too low in energy beside many of their compounds, so one that has been made can seem unstable, most of all where that element is among its competing phases.", "r²SCAN can give a metal moments that are too large, or that the real one lacks, and can choose the wrong order."], "caution": "The crystal's structure or ground state is in some doubt; see the notes after the results.", "values": {"filled_shells": {"Co 3d": {"electrons_per_atom": 7.9, "centre_eV": -2.38, "lower_mark_eV": -4.2, "upper_mark_eV": -0.7}, "Cu 3d": {"electrons_per_atom": 9.8, "centre_eV": -3.29, "lower_mark_eV": -4.2, "upper_mark_eV": -1.9}}, "states_at_the_fermi_level_per_eV_per_atom": 0.66, "mean_states_per_eV_per_atom_in_ranges_from_the_fermi_level": {"−1.5 to 0 eV": 0.93, "−0.3 to 0 eV": 0.7, "0 to 0.3 eV": 0.61, "0 to 1.5 eV": 0.71}, "shares_at_the_fermi_level_percent": {"Co 3d": 67, "Cu 3d": 5, "the rest": 28}, "states_at_the_fermi_level_per_eV_per_atom_of_its_element": {"Co 3d": 0.89, "Cu 3d": 0.19}}, "structure": {"cell": {"a": 4.754, "c": 12.382}, "sites": [["Mg", "6c", 0, 0, 0.3762], ["Co", "9d", 0.5, 0, 0.5], ["Cu", "3a", 0, 0, 0]], "relaxed_in": "r²SCAN", "starting_structure": "a calculated one from the Alexandria database"}, "ground_state": {"method": "r²SCAN", "program": "our DFT code", "energy_above_hull_meV_per_atom": 71, "magnetic_order": "ferromagnetic", "kind_of_order_is_decided_in_this_method": false}, "notes_on_the_results": {"notes": ["Within 1.5 eV of the Fermi level the density of states, per eV and atom and averaged over about 0.1 eV, is highest (1.39) at +1.30 eV. Within 1.5 eV of the Fermi level it is lowest (0.48) at +0.65 eV.", "The remaining notes are on the crystal's structure and ground state.", "The magnetic order is undecided, since the lowest states are too close to rank with confidence."]}, "run_times": {"this_property": ["Our DFT code, r²SCAN single point with density of states (6 atoms, 9×9×9 k-mesh, 17×17×17 k-mesh for the density of states, spin-polarised): 32 s on 16 vCPUs (AMD EPYC)."]}}